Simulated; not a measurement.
{"material": "amorphous Si₀.₆Tb₀.₄O₁.₈ on monolayer WS₂", "family": "amorphous insulators on monolayer channels", "design": {"channel": "WS2", "host": "Si", "guest": "Tb", "share": 0.4, "nitrogen": 0}, "what": "one periodic stack of amorphous Si₀.₆Tb₀.₄O₁.₈ and monolayer WS₂, with two interfaces", "formula": "Tb16W12H8O76S24Si24", "method": "A stack is periodic, with one perfect trigonal prismatic sheet of 12 formula units between the two faces of a film of the insulator. The film was melted and quenched alone by the learned potential PET-MAD, with every mass set to 25 u, and four hydrogens on each face, which extra anions balance (two H₂O in an oxide). Restraints kept it within 21 Å, the anions apart, and each hydrogen on an anion near its face. That potential, with D3's dispersion, laid the sheet on the film and set the stack's height. Then r²SCAN+rVV10 relaxed its atoms for up to about eight steps at Γ, and r²SCAN at one other k-point lined up the sheet and the film's middle by the potentials at their atoms. The insulator's edges are medians over 6 cells of the glass alone, which PET-MAD quenched and r²SCAN relaxed. They are from PBE0 with 1/ε∞ of exact exchange, in one snapshot of PET-MAD's zero-point and 300 K vibrations. The sheet is cut from the 2H crystal, as r²SCAN+rVV10 relaxes that. Its edges are the free sheet's in HSE06, each moved as spin–orbit coupling moves r²SCAN's. The code is our DFT code, but for the crystal, the spin–orbit shifts and the glass's ε∞, which are VASP's.", "check_against_measurements": {"summary": "This method failed its check, against 20 barriers for holes by photoemission on MoS₂ and WS₂ of one or more layers. A change of insulator was 1.31 eV off (root mean square), where 0.5 was allowed and predicting no change gives 1.28. The values were 1.0 eV off, and the worst, one each of TiO₂ and ZnO, 2.5 eV. Three changes of channel on silica were 0.95 eV off, against 0.57. Six conduction edges by internal photoemission were from 0.4 eV too low to 1.4 eV too high. These figures are from before hydrogen was tethered to the anions in the melt. The channel's gap, which the barrier for electrons subtracts, is unchecked, as are the density, the permittivity and the bonds.", "properties": {}}, "known_limit": "Where our DFT code holds a lanthanide's 4f shell in the core, it uses pslibrary's PAW files with an added f projector. That projector was set by agreement with VASP, so a repeat in VASP isn't wholly independent.", "caveats": ["The barriers rest on the dipoles of the film's faces, which the potential and the assumed amount of hydrogen set, and the standard errors leave that out. The potential feels no long-range field, and nothing keeps a film unpolarised. So a stack's barriers are for the film's middle, between faces whose own can differ by 2 eV. An insulator that is grown on a sheet may meet it quite differently, and its screening of the sheet's gap isn't included.", "A stack has a gap if r²SCAN gives it over 0.3 eV at its one k-point. The others are averaged in, and the mean is unsound if they are the majority.", "The learned potential treated Tb as Y. DFT has Tb with its 4f shell in the core, so the edges leave out any 4f levels.", "By our own rule, a cell is partly crystallised if its cations' strongest Bragg peak is over half a perfect crystal's. Glassy ones have 0.15 to 0.4 of it, and some lie between.", "The hybrid's gaps of these glasses can miss those of real films by about 2 eV either way. Silica's is 9.9 eV against a measured 8.9 (Afanas'ev and Stesmans, 2000).", "The quick quench leaves defects in some films, such as molecules of water, or silicon with under four anions."], "against_photoemission": "This very pair wasn't compared. In the check's SiO₂ on monolayer WS₂, the barrier for holes is 0.97 eV above one group's measured value. In the check's SiO₂ on multilayer WS₂, the insulator's conduction edge over the channel's valence edge is 0.59 eV above one group's measured value, and the barrier for holes is 0.85 eV above one group's measured value. This design may miss by another amount.", "this_stack": {"electron_barrier_ev": 3.195, "hole_barrier_ev": 2.097, "r2scan_gap_at_one_k_point_ev": 2.399}, "mean_of_all_stacks": {"electron_barrier_ev": 2.504, "hole_barrier_ev": 2.789, "percent_with_a_gap": 100.0}, "partly_crystallised": false, "strongest_bragg_peak_of_the_cations": 0.265, "closest_pair_across_without_hydrogen": {"atoms": "S–O", "angstrom": 2.97}, "hydrogens_on_no_anion": 0, "oxygens_with_two_or_more_hydrogens": 1, "silicons_with_under_four_anions": 0, "quench_ps": 14.7, "structure_from_learned_potential": {"lattice_angstrom": [[10.97, 0.0, 0.0], [-5.485, 9.5, 0.0], [0.0, 0.0, 26.871]], "sites_fractional": [["W", 0.1559, 0.6641, 0.0533], ["S", 0.8233, 0.3314, 0.9944], ["S", 0.8231, 0.3306, 0.1109], ["W", 0.3229, 0.9976, 0.0527], ["S", 0.9897, 0.6639, 0.995], ["S", 0.9891, 0.6642, 0.1113], ["W", 0.1564, 0.164, 0.0526], ["S", 0.8222, 0.8297, 0.995], ["S", 0.8237, 0.832, 0.1113], ["W", 0.3216, 0.4962, 0.0539], ["S", 0.9898, 0.1644, 0.9943], ["S", 0.9894, 0.1641, 0.11], ["W", 0.4896, 0.8321, 0.0539], ["S", 0.1568, 0.4978, 0.9952], ["S", 0.1545, 0.4964, 0.1114], ["W", 0.4897, 0.3309, 0.0528], ["S", 0.1559, 0.9973, 0.9946], ["S", 0.1567, 0.9984, 0.1108], ["W", 0.6572, 0.6642, 0.0537], ["S", 0.3228, 0.3316, 0.9951], ["S", 0.3223, 0.3294, 0.1112], ["W", 0.8228, 0.9972, 0.0526], ["S", 0.4886, 0.6642, 0.9974], ["S", 0.49, 0.6647, 0.1118], ["W", 0.6565, 0.1645, 0.0525], ["S", 0.3235, 0.8303, 0.9952], ["S", 0.3225, 0.8318, 0.1114], ["W", 0.8228, 0.4973, 0.053], ["S", 0.4896, 0.1644, 0.9943], ["S", 0.4897, 0.1643, 0.1106], ["W", 0.9897, 0.8307, 0.0531], ["S", 0.6564, 0.4986, 0.9951], ["S", 0.6561, 0.497, 0.1113], ["W", 0.9891, 0.3307, 0.0525], ["S", 0.6555, 0.9964, 0.9948], ["S", 0.6576, 0.9992, 0.1111], ["O", 0.574, 0.6989, 0.8912], ["Si", 0.5035, 0.8205, 0.6183], ["O", 0.0756, 0.1822, 0.5344], ["O", 0.8582, 0.7496, 0.4446], ["O", 0.8646, 0.4046, 0.5117], ["Tb", 0.9035, 0.175, 0.7004], ["O", 0.4174, 0.3525, 0.7334], ["Si", 0.4728, 0.5911, 0.8483], ["O", 0.4146, 0.9823, 0.7526], ["O", 0.544, 0.0553, 0.3942], ["Si", 0.262, 0.1808, 0.4426], ["O", 0.7691, 0.5756, 0.5456], ["O", 0.7935, 0.5339, 0.7003], ["Tb", 0.1573, 0.8763, 0.7602], ["Tb", 0.3663, 0.8556, 0.3748], ["Si", 0.2191, 0.3277, 0.5215], ["O", 0.1231, 0.7824, 0.4322], ["Si", 0.9879, 0.4164, 0.6307], ["O", 0.3229, 0.2923, 0.4888], ["Tb", 0.7109, 0.9515, 0.3424], ["Si", 0.2279, 0.5724, 0.7932], ["O", 0.9239, 0.248, 0.6206], ["Tb", 0.4386, 0.0628, 0.5796], ["Tb", 0.0903, 0.5492, 0.4622], ["O", 0.676, 0.0888, 0.7191], ["Si", 0.7621, 0.8213, 0.4615], ["O", 0.3168, 0.4174, 0.5685], ["O", 0.9391, 0.1786, 0.345], ["O", 0.4776, 0.8655, 0.6735], ["O", 0.11, 0.0446, 0.4538], ["O", 0.4045, 0.5163, 0.4004], ["Tb", 0.6696, 0.1287, 0.804], ["O", 0.7084, 0.9375, 0.8145], ["O", 0.0007, 0.972, 0.7805], ["O", 0.968, 0.7955, 0.3557], ["O", 0.9325, 0.3199, 0.4245], ["O", 0.5817, 0.5708, 0.8142], ["O", 0.2742, 0.395, 0.6636], ["O", 0.0952, 0.4585, 0.8287], ["Si", 0.5081, 0.0085, 0.703], ["O", 0.372, 0.4208, 0.8655], ["Si", 0.9702, 0.33, 0.3663], ["O", 0.4314, 0.8686, 0.578], ["O", 0.1418, 0.4465, 0.3673], ["O", 0.6186, 0.2126, 0.4745], ["O", 0.9335, 0.0162, 0.6614], ["Si", 0.1173, 0.1317, 0.7904], ["O", 0.0922, 0.8932, 0.6866], ["O", 0.2014, 0.2547, 0.4017], ["O", 0.8299, 0.0176, 0.2604], ["O", 0.9016, 0.2668, 0.7744], ["O", 0.2046, 0.8104, 0.319], ["O", 0.6658, 0.8673, 0.6045], ["O", 0.4862, 0.1157, 0.6648], ["Si", 0.4608, 0.6723, 0.4238], ["Tb", 0.5844, 0.3373, 0.6911], ["Si", 0.9911, 0.9084, 0.6468], ["O", 0.5906, 0.705, 0.4637], ["O", 0.6059, 0.5286, 0.6453], ["Tb", 0.4803, 0.318, 0.8118], ["O", 0.2869, 0.3657, 0.3142], ["O", 0.7568, 0.5446, 0.3261], ["O", 0.645, 0.3328, 0.3876], ["O", 0.2744, 0.4909, 0.7534], ["O", 0.9025, 0.5583, 0.4052], ["Si", 0.2691, 0.4037, 0.3696], ["O", 0.0375, 0.221, 0.2211], ["Si", 0.5499, 0.1887, 0.4199], ["Si", 0.742, 0.6393, 0.6788], ["O", 0.9548, 0.7525, 0.2694], ["Si", 0.9773, 0.2882, 0.8291], ["O", 0.6559, 0.3233, 0.768], ["Tb", 0.6579, 0.6669, 0.5762], ["Tb", 0.1017, 0.1818, 0.2905], ["O", 0.8063, 0.1392, 0.5126], ["O", 0.2932, 0.0197, 0.5254], ["Tb", 0.79, 0.779, 0.7914], ["Tb", 0.0859, 0.8917, 0.5153], ["O", 0.4343, 0.6456, 0.617], ["Si", 0.9693, 0.7295, 0.4115], ["O", 0.3681, 0.6468, 0.829], ["Tb", 0.966, 0.1544, 0.4579], ["O", 0.7413, 0.7824, 0.3114], ["O", 0.0737, 0.2113, 0.8327], ["O", 0.1353, 0.2233, 0.7375], ["O", 0.3882, 0.1624, 0.42], ["O", 0.5268, 0.7857, 0.3797], ["Si", 0.8316, 0.7089, 0.3116], ["Si", 0.735, 0.2381, 0.5172], ["O", 0.8465, 0.7494, 0.6362], ["O", 0.8445, 0.2313, 0.8644], ["Si", 0.0946, 0.8552, 0.3045], ["O", 0.6545, 0.2157, 0.5687], ["Si", 0.7894, 0.4481, 0.3636], ["Tb", 0.9141, 0.5021, 0.7576], ["O", 0.7992, 0.9496, 0.4233], ["O", 0.909, 0.4904, 0.6046], ["O", 0.7157, 0.7281, 0.7197], ["O", 0.8155, 0.8701, 0.5182], ["O", 0.2614, 0.1321, 0.8017], ["O", 0.5377, 0.1838, 0.8566], ["O", 0.1449, 0.0148, 0.2948], ["Tb", 0.8831, 0.0512, 0.5785], ["Si", 0.2821, 0.3699, 0.7221], ["O", 0.5187, 0.9241, 0.3062], ["Si", 0.2915, 0.4928, 0.6161], ["O", 0.9427, 0.7009, 0.786], ["O", 0.1694, 0.6652, 0.7679], ["O", 0.0382, 0.6593, 0.5246], ["O", 0.877, 0.3841, 0.3358], ["O", 0.3261, 0.6882, 0.4401], ["O", 0.0398, 0.9508, 0.5898], ["O", 0.1517, 0.5045, 0.6111], ["O", 0.975, 0.4156, 0.6908], ["Si", 0.8908, 0.5371, 0.5484], ["O", 0.1607, 0.4106, 0.4888], ["H", 0.8077, 0.929, 0.2453], ["H", 0.5086, 0.9816, 0.2816], ["H", 0.0607, 0.2891, 0.1953], ["H", 0.8863, 0.0963, 0.2358], ["H", 0.533, 0.7175, 0.9199], ["H", 0.2717, 0.3782, 0.871], ["H", 0.7126, 0.9372, 0.8504], ["H", 0.5276, 0.1645, 0.8918]]}, "structure_after_r2scan": {"lattice_angstrom": [[10.97, 0.0, 0.0], [-5.485, 9.5, 0.0], [0.0, 0.0, 26.871]], "sites_fractional": [["W", 0.0798, 0.5795, 0.0459], ["S", 0.7466, 0.2467, 0.9874], ["S", 0.7466, 0.2465, 0.1044], ["W", 0.2465, 0.913, 0.0459], ["S", 0.9133, 0.5798, 0.9876], ["S", 0.9133, 0.5791, 0.1045], ["W", 0.0794, 0.0793, 0.0461], ["S", 0.7482, 0.7463, 0.9882], ["S", 0.7464, 0.7463, 0.1046], ["W", 0.2458, 0.4122, 0.0463], ["S", 0.9131, 0.0795, 0.9874], ["S", 0.9128, 0.0795, 0.1044], ["W", 0.4126, 0.7456, 0.046], ["S", 0.0796, 0.4124, 0.9874], ["S", 0.0791, 0.4126, 0.1043], ["W", 0.4132, 0.2467, 0.0459], ["S", 0.0794, 0.9126, 0.9877], ["S", 0.0804, 0.9132, 0.1047], ["W", 0.5797, 0.5797, 0.046], ["S", 0.2458, 0.2459, 0.9877], ["S", 0.2463, 0.2457, 0.1045], ["W", 0.747, 0.9129, 0.046], ["S", 0.4113, 0.5776, 0.988], ["S", 0.4128, 0.5793, 0.1046], ["W", 0.5801, 0.0806, 0.046], ["S", 0.2463, 0.7461, 0.9875], ["S", 0.2464, 0.7463, 0.1043], ["W", 0.7465, 0.413, 0.046], ["S", 0.4132, 0.0802, 0.9875], ["S", 0.4132, 0.0801, 0.1043], ["W", 0.9137, 0.7463, 0.0465], ["S", 0.5801, 0.4136, 0.9874], ["S", 0.5798, 0.4131, 0.1043], ["W", 0.9126, 0.2458, 0.0458], ["S", 0.5798, 0.9136, 0.988], ["S", 0.5798, 0.9132, 0.1042], ["O", 0.5855, 0.7305, 0.8974], ["Si", 0.527, 0.843, 0.6207], ["O", 0.101, 0.2, 0.5353], ["O", 0.8837, 0.7756, 0.4472], ["O", 0.8876, 0.4268, 0.5139], ["Tb", 0.929, 0.2014, 0.7029], ["O", 0.4422, 0.3793, 0.7368], ["Si", 0.4943, 0.6213, 0.8532], ["O", 0.4434, 0.0076, 0.7557], ["O", 0.5769, 0.0802, 0.395], ["Si", 0.2869, 0.2015, 0.4434], ["O", 0.7922, 0.598, 0.5475], ["O", 0.8176, 0.5568, 0.7021], ["Tb", 0.1808, 0.9009, 0.7634], ["Tb", 0.3824, 0.8801, 0.3791], ["Si", 0.243, 0.3474, 0.523], ["O", 0.1487, 0.8076, 0.4326], ["Si", 0.0134, 0.4419, 0.6324], ["O", 0.3472, 0.3136, 0.4896], ["Tb", 0.7245, 0.9816, 0.3452], ["Si", 0.2514, 0.5979, 0.796], ["O", 0.9498, 0.2733, 0.6226], ["Tb", 0.4582, 0.0831, 0.5812], ["Tb", 0.1136, 0.5717, 0.464], ["O", 0.7006, 0.121, 0.7193], ["Si", 0.7851, 0.8451, 0.4635], ["O", 0.3389, 0.4373, 0.5706], ["O", 0.9618, 0.2061, 0.347], ["O", 0.5031, 0.8894, 0.6759], ["O", 0.1335, 0.0662, 0.4537], ["O", 0.4274, 0.5406, 0.4019], ["Tb", 0.6904, 0.1543, 0.8052], ["O", 0.7453, 0.973, 0.8164], ["O", 0.0284, 0.9971, 0.7839], ["O", 0.989, 0.822, 0.3579], ["O", 0.9522, 0.3441, 0.4267], ["O", 0.6066, 0.5999, 0.8215], ["O", 0.2959, 0.4188, 0.6664], ["O", 0.122, 0.4838, 0.8326], ["Si", 0.5314, 0.0328, 0.7047], ["O", 0.3924, 0.4508, 0.8693], ["Si", 0.9926, 0.357, 0.3688], ["O", 0.4533, 0.8889, 0.5801], ["O", 0.1645, 0.4723, 0.3716], ["O", 0.6434, 0.2349, 0.4761], ["O", 0.9575, 0.0397, 0.6645], ["Si", 0.1424, 0.1578, 0.7937], ["O", 0.1136, 0.9139, 0.6895], ["O", 0.2286, 0.2784, 0.4028], ["O", 0.8354, 0.0432, 0.2615], ["O", 0.9265, 0.2966, 0.7771], ["O", 0.2227, 0.8346, 0.3211], ["O", 0.6891, 0.891, 0.6066], ["O", 0.5023, 0.1351, 0.6668], ["Si", 0.4825, 0.6952, 0.4266], ["Tb", 0.6059, 0.3583, 0.694], ["Si", 0.0136, 0.931, 0.6498], ["O", 0.6141, 0.7272, 0.4658], ["O", 0.6284, 0.5496, 0.6475], ["Tb", 0.5055, 0.3478, 0.8163], ["O", 0.3034, 0.3919, 0.315], ["O", 0.7767, 0.5717, 0.3292], ["O", 0.6685, 0.3564, 0.3893], ["O", 0.2994, 0.5158, 0.7569], ["O", 0.9246, 0.5844, 0.4074], ["Si", 0.2911, 0.4276, 0.3714], ["O", 0.0491, 0.2378, 0.2196], ["Si", 0.577, 0.211, 0.4212], ["Si", 0.764, 0.6607, 0.6812], ["O", 0.9722, 0.7775, 0.2718], ["Si", 0.0006, 0.3146, 0.8319], ["O", 0.6801, 0.3514, 0.7713], ["Tb", 0.68, 0.6893, 0.5782], ["Tb", 0.1188, 0.2068, 0.2903], ["O", 0.8318, 0.1627, 0.5146], ["O", 0.3148, 0.0427, 0.5253], ["Tb", 0.8149, 0.8034, 0.7944], ["Tb", 0.1041, 0.9147, 0.5173], ["O", 0.458, 0.6678, 0.6192], ["Si", 0.9938, 0.7559, 0.4133], ["O", 0.3924, 0.6773, 0.8314], ["Tb", 0.9903, 0.1778, 0.4589], ["O", 0.7626, 0.8124, 0.3152], ["O", 0.0937, 0.2343, 0.8353], ["O", 0.1601, 0.2479, 0.7405], ["O", 0.4123, 0.179, 0.4212], ["O", 0.5452, 0.8102, 0.3832], ["Si", 0.8507, 0.7365, 0.3145], ["Si", 0.7588, 0.2601, 0.5192], ["O", 0.8673, 0.773, 0.6391], ["O", 0.8668, 0.2552, 0.8669], ["Si", 0.1134, 0.8802, 0.3062], ["O", 0.6768, 0.2355, 0.5707], ["Si", 0.8122, 0.4753, 0.3657], ["Tb", 0.9381, 0.5261, 0.7597], ["O", 0.82, 0.9728, 0.4254], ["O", 0.9337, 0.515, 0.6063], ["O", 0.7349, 0.7455, 0.7229], ["O", 0.8397, 0.8942, 0.5201], ["O", 0.2879, 0.1629, 0.8064], ["O", 0.558, 0.2038, 0.8581], ["O", 0.163, 0.0397, 0.296], ["Tb", 0.907, 0.0747, 0.5809], ["Si", 0.3062, 0.3952, 0.725], ["O", 0.5253, 0.9385, 0.3088], ["Si", 0.3151, 0.5152, 0.618], ["O", 0.9668, 0.7262, 0.7886], ["O", 0.1918, 0.689, 0.7705], ["O", 0.0608, 0.6829, 0.5258], ["O", 0.9021, 0.4136, 0.3377], ["O", 0.3484, 0.7098, 0.4444], ["O", 0.0633, 0.9732, 0.5928], ["O", 0.1768, 0.5292, 0.6124], ["O", 0.0022, 0.4422, 0.6926], ["Si", 0.9144, 0.5602, 0.5501], ["O", 0.1826, 0.4292, 0.4906], ["H", 0.812, 0.953, 0.2476], ["H", 0.4982, 0.9653, 0.2787], ["H", 0.0664, 0.307, 0.1946], ["H", 0.8956, 0.1196, 0.2368], ["H", 0.5589, 0.7985, 0.9073], ["H", 0.2919, 0.4086, 0.8736], ["H", 0.7903, 0.0074, 0.8484], ["H", 0.5335, 0.1666, 0.8912]]}, "definitions": "The barrier for holes is the channel's valence edge less the insulator's, and that for electrons is the insulator's conduction edge less the channel's. By our own rule, the glass's valence edge passes over one filled level for every 20 anions, which in oxides usually puts it 0.2 to 0.7 eV under the highest, and with nitrogen can put it further. Its conduction edge passes over up to as many empty levels that are spread over fewer than ten atoms.", "run_times": ["r²SCAN and HSE06 on the channel in our DFT code, 2 runs (3 to 12 atoms): 22 to 28 s each on 16 vCPUs (AMD EPYC, Intel Xeon).", "melt, quench and vibrations of the glass with PET-MAD, 6 runs (112 atoms): 1,760 to 2,272 s each on 4 vCPUs (AMD EPYC, Intel Xeon).", "r²SCAN relaxation of the glass in our DFT code, 6 runs (112 atoms): 105 to 449 s each on 16 vCPUs (AMD EPYC, Intel Xeon).", "levels of the glass in our DFT code, once with HSE06 and twice with dielectric-dependent PBE0, 6 runs (112 atoms): 232 to 529 s each on 16 vCPUs (AMD EPYC, Intel Xeon).", "melt and quench of the film with PET-MAD, 16 runs (124 atoms): 1,040 to 4,933 s each on 4 vCPUs (AMD EPYC, Intel Xeon).", "relaxation of the sheet on the film with PET-MAD and D3, 16 runs (160 atoms): 317 to 821 s each on 4 vCPUs (AMD EPYC, Intel Xeon).", "r²SCAN+rVV10 relaxation of the stack in our DFT code, 16 runs (160 atoms): 62 to 259 s each on 16 vCPUs (AMD EPYC, Intel Xeon)."]}